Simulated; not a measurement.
{"formula": "Ba2FePtO6", "space_group": "Fm-3m", "property": "magnetic ground state among collinear orders", "method": {"name": "r²SCAN+U (U = 2.5 eV on Fe)", "program": "dft", "known_error": "On oxides and halides with a U in our tests, it told rightly whether a magnet has a net moment or is an antiferromagnet in 158 of 184, missed measured ordered moments by 0.3 μB on average, and gave an order to 10 of 11 that really have none. Its competing phases and elements may have used any of our builds. Put on one zero, their energies agreed within 0.13 meV per atom in nine of ten, but about one magnetic run in fifty ended in another state."}, "notes": ["The moments are spins alone, and a site's is that within a sphere whose radius is about 0.4 of its atom's shortest bond.", "The values with spin–orbit coupling rest on a further run, with no atom moved and the spins started along c. All the others leave it out.", "The magnetic orders were compared without spin–orbit coupling, which is strong on Pt, and can change which is lowest."], "caution": "Some of these results are doubtful; see the notes after them.", "values": {"magnetic_order": "ferromagnetic", "kind_of_order_is_decided_in_this_method": true, "net_moment_μB_per_formula_unit": 6.0, "magnetisation_T": 0.54, "site_moments_μB": {"Fe": 3.93, "Pt": 0.42, "O": 0.2}, "spin_polarisation_at_fermi_level_percent": -100, "whole_band_gap_of_the_insulating_spin_eV": 1.88, "with_spin_orbit": {"sizes_of_spin_moments_μB": {"Fe": 3.94, "Pt": 0.35, "O": 0.18}, "net_spin_moment_μB_per_formula_unit": 5.78}, "without_it_on_the_same_k_points": {"sizes_of_spin_moments_μB": {"Fe": 3.94, "Pt": 0.42, "O": 0.2}, "net_spin_moment_μB_per_formula_unit": 6.0}, "list_of_orders": [{"order": "parallel spins", "energy_meV_per_magnetic_atom": 0}, {"order": "spins opposed in 1/3 of the Fe–Pt pairs at 4.03 Å and half of the Fe–Fe pairs at 5.69 Å (0.3 μB on Pt)", "energy_meV_per_magnetic_atom": 10.2}, {"order": "spins opposed in half of the Fe–Pt pairs at 4.03 Å and half of the Fe–Fe pairs at 5.69 Å (0.2 μB on Pt)", "energy_meV_per_magnetic_atom": 13.8}]}, "structure": {"cell": {"a": 8.051}, "sites": [["Ba", "8c", 0.25, 0.25, 0.25], ["Fe", "4a", 0, 0, 0], ["Pt", "4b", 0.5, 0.5, 0.5], ["O", "24e", 0.2515, 0, 0]], "relaxed_in": "r²SCAN+U (U = 2.5 eV on Fe)", "starting_structure": "a calculated one from the Alexandria database"}, "ground_state": {"method": "r²SCAN+U", "program": "dft", "energy_above_hull_meV_per_atom": 18}, "notes_on_the_results": {"notes": ["By their coarse meshes of k-points, the list's energies can be several meV off.", "The polarisation is averaged over about 0.1 eV, and is negative since it favours the minority spin.", "Another structure of this formula, one from Alexandria in space group R-3m, lies 8 meV per atom below the crystal.", "The pairs that O bridges at over 140° are Fe–O–Pt at 4.03 Å (180°).", "This is the lowest state found from 17 collinear starts. The list's distances and energies, per Fe or Pt atom, are from rougher runs with fewer k-points, on the structure relaxed from parallel spins. With the two compared states relaxed and with the full k-points, the best other state of short period (spins opposed in half of the Fe–Pt pairs at 4.03 Å and half of Fe–Fe at 5.69 Å) lies 13.6 meV per Fe or Pt atom higher. An order that turns over less often, as with two layers up and two down, or unevenly, as with one spin in four, lies closer to parallel spins, at +8.5 meV per Fe or Pt atom with the full k-points, but isn't counted as the best other state. The list leaves out further states, from +17.9 up.", "The Pt ions lie on a symmetry axis and, by a rough count from the net moment, may have their d level partly filled. Uniform strains that split it led to no clearly lower state, but no run started from a Jahn–Teller distortion that alternates from ion to ion. So r²SCAN+U could have missed a gap that needs such a distortion, or an order of the orbitals or charges.", "The electrons with a U may settle in several states, and this is the lowest that a search found in this cell.", "It is a half-metal, with its gap in the majority spin.", "The crystal comes out as a metal with its U, which suits insulators: a U favours moments, and an order of charges or orbitals that would open a gap can be missed."]}}